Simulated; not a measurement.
{"formula": "HgRh2Se4", "space_group": "Fd-3m", "property": "point defect", "of": {"defect": "interstitial Rh"}, "method": {"name": "HSE06 supercell at one k-point, with the atoms held where r²SCAN left them after a search in PBEsol, and corrected for its size", "program": "VASP 6.6.1, with our DFT code for the band gap and the permittivities, our DFT code for the step to the valence-band top, our DFT code for the search for higher spins, and pydefect 0.10.1 for the correction", "known_error": "This sort of defect wasn't checked systematically, but donors' levels deeper than 0.1 eV were 0.3 eV from measured ones on average, and anion vacancies' 0.5 eV. Any check of this hybrid's levels against measurement, here or in the notes, used r²SCAN's step from the supercell's highest filled level to the valence-band top. None was repeated with the hybrid's own step, which is used here. That step is calculated in our DFT code, and is taken to be the same in VASP."}, "notes": ["Charges from +4 to +1 were calculated, in a supercell of 56 atoms whose images lie 10.7 Å apart. There, at one mean-value k-point, away from Γ, VASP relaxed eleven defect structures with PBEsol, and then, with r²SCAN, the best at each charge that the defect held. A relaxation stops, often at its first step in the second functional, once it is predicted to gain under 4 meV more in the first or 8 meV in the second, and that gain is counted. One that runs out of steps may have up to 50 meV left. The size correction (after Kumagai and Oba) uses a static permittivity of 19.0, from our DFT code's perturbation theory with r²SCAN. That functional gives this crystal a direct gap of only 0.50 eV, so the permittivity is a rough one, from a coarse k-mesh that avoids the points of high symmetry.", "A shallow level's depth isn't the hybrid's own, since the model takes its mass and permittivity from the study in r²SCAN."], "caution": "Some of these results are doubtful; see the notes after them.", "structure": {"origin_choice": 2, "cell": {"a": 10.717}, "sites": [["Hg", "8a", 0.125, 0.125, 0.125], ["Rh", "16d", 0.5, 0.5, 0.5], ["Se", "32e", 0.268, 0.268, 0.268]], "relaxed_in": "r²SCAN", "starting_structure": "a calculated one, made by putting other elements into a structure from the Materials Project or the Crystallography Open Database and relaxing it with the learned potential PET-OMat"}, "values": {"host_band_gap_eV": 0.95, "stable_charges": null, "transition_levels": [{"charges": "+2/+1", "above_valence_band_eV": null, "below_conduction_band_eV": null}, {"charges": "+1/0", "above_valence_band_eV": 0.94, "below_conduction_band_eV": 0.01, "kind": "shallow donor"}]}, "ground_state": {"method": "r²SCAN", "program": "our DFT code", "energy_above_hull_meV_per_atom": 2, "magnetic_order": "none"}, "notes_on_the_results": {"notes": ["VASP then ran HSE06 on three of the defect's structures and on the perfect cell, with the atoms held. Those are the states that were stable in r²SCAN or might become so, with any other spin that lay lowest in PBEsol but that neither of the two could hold, and the hybrid hasn't tested any other charge. The valence-band top is the perfect cell's highest level, moved by HSE06's own step from its k-point to the true top, and the gap of 1.0 eV is HSE06's by our DFT code. These values leave out spin–orbit coupling, which narrows the ground state's gap by 0.09 eV. The step from the perfect cell's highest filled level to the valence-band top is 0.05 eV, by two HSE06 runs in our DFT code on r²SCAN's structures: the perfect supercell at its one k-point, and the crystal's own cell on a k-mesh. Having only one k-point shifts that level, usually downwards through the exact exchange, and counting the step from it cancels that error.", "The study in r²SCAN has these doubts. A separate search, for the crystal's doping limits, found this defect lower, with a formation energy at the valence-band top of 1.19 eV at a charge of +2. So which charges are stable isn't settled, nor is any level or energy that this undercuts. The hybrid ran only on its structures, so a level beside a charge of +2 isn't settled here either.", "As the Fermi level rises through the gap, the defect's charge seems to go from +2 to +1, then 0. (+2/+1) isn't settled, and came out 0.19 eV above the valence-band top and 0.77 eV below the conduction-band bottom. (+1/0) is shallow: no supercell had that charge, and a hydrogen-like model with a calculated band mass of 0.3 free-electron masses binds it by roughly 0.011 eV. No negative state was found to be stable in the gap.", "Counting from the valence-band top, the study from r²SCAN's energies, in the same gap, has (+1/0) shallow, about 0.011 eV from the conduction-band bottom by a hydrogen-like model. Not all of that study's levels are settled.", "At a charge of +2, with one unpaired electron and 54% of the atoms' spin on one Rh, it has 4 Se at 2.36 to 2.57 Å, 2 Rh at 2.66 Å and 1 Hg at 2.68 Å. At a charge of +1, it has 4 Se at 2.35 to 2.63 Å, 1 Hg at 2.65 Å and 2 Rh at 2.68 Å.", "Where a closed shell's last filled and first empty orbitals lay close in energy and were at least partly localised, our DFT code relaxed it in r²SCAN both without spin and as a triplet. For the charge of +3, where they lay 0.17 eV apart, the triplet was then relaxed in VASP too, and there it lies 0.02 eV higher than the closed shell. So the spin at +3 is unsure in r²SCAN. For the charge of +1, where they lay 0.48 eV apart, the triplet lies 0.22 eV higher than the closed shell. Our DFT code then ran HSE06 on both spins, each held at its own structure in r²SCAN. In HSE06 the triplet at +3 is 0.01 eV higher than the closed shell. That is too near for HSE06 to settle the spin. In HSE06 the triplet at +1 is 0.16 eV higher than the closed shell. No state with opposed spins and no net moment was sought.", "Where Rh has a partly filled d or f shell, its levels are less sure, since its structures and spins come from semilocal functionals, and a hybrid too can misplace such a shell. This method can miss carriers that trap themselves on low-spin Co in its oxides, so it may miss one on Rh here, and a shallow level may in truth be deep. No run was made at a charge of 0, so a deeper state there isn't ruled out. No run was made at a negative charge, since the search stops where PBEsol shows no level of the defect's own for more electrons, so such a state isn't ruled out. That near the valence-band top, and at so high a charge, (+2/+1) may not lie in the gap at all, given the error of the correction for the cell's size. Not every starting structure settled in the search for a distortion that traps an electron at a charge of +3, so a lower state at a charge of +2 may have been missed.", "Each charge's spin was chosen at a k-point that splits degenerate levels, and in PBEsol unless another came close there or a triplet was run as above, so a higher one may be the true one. Only its likeliest places were calculated, so a lower one may have been missed. Only the nearest neighbours are listed, so longer bonds may be left out.", "The remaining notes are on the crystal's structure and ground state.", "In r²SCAN, a gap as narrow as this crystal's is often half the real one, or less."]}, "run_times": {"this_property": ["Our DFT code, r²SCAN single point (14 atoms, 3×3×3 k-mesh): 9 s on 4 vCPUs (Intel Xeon).", "Our DFT code, HSE06 single point with band energies (14 atoms, 4×4×4 k-mesh, bands at 2 k-points): 2.0 min on 16 vCPUs (Intel Xeon).", "Our DFT code, HSE06 single point (14 atoms, 4×4×4 k-mesh): 22 s on 16 vCPUs (AMD EPYC).", "Our DFT code, r²SCAN single point with band energies (14 atoms, 4×4×4 k-mesh, bands at 4 k-points): 17 s on 4 vCPUs (Intel Xeon).", "Our DFT code, r²SCAN DFPT permittivity and Born charges with their ground state (14 atoms, 3×3×3 k-mesh): 8.6 min on 4 vCPUs (Intel Xeon).", "Our DFT code, r²SCAN DFPT Γ-point phonons with their ground state (14 atoms, 3×3×3 k-mesh): 14 min on 16 vCPUs (Intel Xeon).", "pydefect, finite-size charge corrections, 24 runs: 2 to 3 s each on 4 vCPUs, summing to 53 s.", "Our DFT code, r²SCAN relaxation of a supercell's atoms, to compare its spins, 4 runs (57 atoms, 1 k-point): from 64 s (3 steps) to 8.2 min (spin-polarised, 5 steps) on 4 vCPUs (Intel Xeon), summing to 17 min.", "Our DFT code, HSE06 single point of a supercell, to compare its spins, 4 runs (57 atoms, 1 k-point): from 3.9 min to 20 min (spin-polarised) on 4 vCPUs (Intel Xeon), summing to 34 min.", "Our DFT code, HSE06 single point of the perfect supercell for the step to the valence-band top (56 atoms, 1 k-point): 50 s on 16 vCPUs (Intel Xeon).", "Our DFT code, HSE06 single point with band edges for the step to the valence-band top (14 atoms, 80 k-points): 1.8 min on 16 vCPUs (Intel Xeon).", "Its runs, timed or not, include those on the perfect crystal, and the semilocal search for the defect's structures."]}}